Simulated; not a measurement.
{"formula": "TiCuAl2", "space_group": "P4/mmm", "property": "optical response and colour of a metal", "method": {"name": "r²SCAN", "program": "dft", "known_error": "In our tests on 21 metals, its reflectance near 633 nm missed the measured one by 4 percentage points in the median, but by 19 to 28 in copper, TiN and AuAl₂, and in an earlier test by 38 in VN."}, "notes": ["The spectrum is that of independent particles, without local fields or spin–orbit coupling. The free electrons' damping isn't calculated, but taken as 0.1 eV. The transitions between bands are smeared by 0.1 eV, and their lifetimes, which would smooth peaks and dips, are left out.", "A reflectance is a flat surface's at normal incidence, and the colour is that of its mirror reflection in daylight. They and ε are means over polarisations. The film is free-standing and has that mean ε, and the sunlight is AM1.5G. The sphere is far smaller than the wavelength, and a value for a range is a mean over photon energy. The dip is the lowest clear local minimum from 390 to 750 nm, and its place is only rough.", "r²SCAN puts the filled d bands of Cu too high, so any transitions from them begin too low, in a true metal by some tenths of an eV.", "The lowest plasmon is taken as the first energy at which ε₁ rises through zero with an ε₂ under 2, or under 5 if that zero is sharp. The strongest peak of energy loss can lie far higher. Over 8 eV ε₁ often grazes zero, so the plasmon can be many eV wide, and another zero could have counted. Its energy hasn't been tested against measurement."], "structure": {"cell": {"a": 2.861, "c": 7.057}, "sites": [["Ti", "1a", 0, 0, 0], ["Cu", "1b", 0, 0, 0.5], ["Al", "2h", 0.5, 0.5, 0.2767]], "relaxed_in": "r²SCAN", "starting_structure": "a calculated one from the Alexandria database"}, "values": {"unscreened_plasma_energy_of_free_electrons_eV": 4.71, "least_unscreened_plasma_energy_over_polarisations_eV": 3.87, "polarisation_of_plasmon_and_onset": "across c", "lowest_plasmon_eV": 16.95, "interband_onset_eV": null, "reflectance_percent": {"450 nm": 58, "550 nm": 55, "633 nm": 55, "650 nm": 55}, "permittivity_at_633_nm": {"ε1": 4.1, "ε2": 26}, "dip_in_reflectance": {"wavelength_nm": 700, "reflectance_percent": 53}, "interband_ε2": {"0.5 eV": 37, "0.75 eV": 34, "1 eV": 30, "1.25 eV": 28, "1.5 eV": 26, "2 eV": 25, "3 eV": 16, "5 eV": 12}, "colour_CIELAB": {"L*": 79, "a*": 0, "b*": -1, "C*": 2}, "sunlight_absorbed_by_an_opaque_piece_percent": 42, "daylight_through_a_10_nm_film_percent": 18, "width_of_hyperbolic_range_eV": 0.0, "absorption_of_a_small_sphere_in_water_um2_per_um3": {"400 to 700 nm": 12, "700 to 1350 nm": 5.0}, "mean_interband_ε2_from_800_to_2500_nm": 30}, "ground_state": {"method": "r²SCAN", "program": "dft", "energy_above_hull_meV_per_atom": 47, "magnetic_order": "none"}, "notes_on_the_results": {"notes": ["The free electrons' plasma energy is 4.71 eV (5.1 across c and 3.9 along c). The plasmon is given for light polarised across c, where the crystal conducts best. That polarisation's ε₁ first rises through zero at 1.12 eV, but with an ε₂ of 27 that is too damped to count as a plasmon. The lowest zero that is sharp, or has little loss, is the plasmon at 16.95 eV.", "For light polarised across c, the ε₂ of the transitions between bands is already over 1 at 0.3 eV, the lowest energy that is looked at, so no onset is given. A clear window, in which it stays under 1 just above the plasmon, is looked for only where the plasmon lies under 5 eV.", "At 633 nm, depending on the polarisation, it reflects 54% across c and 58% along c, a contrast of 4 points.", "The absorption of a small sphere of it in water has no strong, clear peak between 0.5 and 5 eV, but rises to 44 μm² per μm³ by 5 eV. The sphere's plasmon needs ε₁ near −3.5 and a small ε₂.", "From 2.18 eV to 2.61 eV, ε₁ is negative for one polarisation and positive for another, and that is the widest of several such stretches. But to count as hyperbolic it has to be larger in size than ε₂ in both, and no such range is 0.05 eV wide. Within that stretch it comes nearest at 2.36 eV, where ε is 2.9 + 24i across c and −3.2 + 26i along c.", "The remaining notes are on the crystal's structure and ground state.", "The crystal lies 47 meV per atom above another structure of this formula, one from OQMD in space group P4/mmm too but with its atoms arranged differently."]}, "run_times": {"this_property": ["r²SCAN single point with independent-particle optics (4 atoms, 968 k-points, 484-point k-mesh for the optics, 43 bands, k·p interpolation between the k-points): 38 s on 4 vCPUs (Intel Xeon)."]}}